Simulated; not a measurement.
{"formula": "Ba2NiBi5", "space_group": "I4mm", "property": "optical response and colour of a metal", "method": {"name": "r²SCAN+rVV10", "program": "dft", "known_error": "In our tests on 21 metals, its reflectance near 633 nm missed the measured one by 4 percentage points in the median, but by 19 to 28 in copper, TiN and AuAl₂, and in an earlier test by 38 in VN."}, "notes": ["The spectrum is that of independent particles, without local fields or spin–orbit coupling. The free electrons' damping isn't calculated, but taken as 0.1 eV. The transitions between bands are smeared by 0.1 eV, and their lifetimes, which would smooth peaks and dips, are left out.", "A reflectance is a flat surface's at normal incidence, and the colour is that of its mirror reflection in daylight. They and ε are means over polarisations. The film is free-standing and has that mean ε, and the sunlight is AM1.5G. The sphere is far smaller than the wavelength, and a value for a range is a mean over photon energy.", "The lowest plasmon is taken as the first energy at which ε₁ rises through zero with an ε₂ under 2, or under 5 if that zero is sharp. The strongest peak of energy loss can lie far higher. Over 8 eV ε₁ often grazes zero, so the plasmon can be many eV wide, and another zero could have counted. Its energy hasn't been tested against measurement."], "values": {"unscreened_plasma_energy_of_free_electrons_eV": 3.71, "least_unscreened_plasma_energy_over_polarisations_eV": 2.9, "polarisation_of_plasmon_and_onset": "across c", "lowest_plasmon_eV": 10.09, "interband_onset_eV": null, "reflectance_percent": {"450 nm": 49, "550 nm": 57, "633 nm": 62, "650 nm": 62}, "permittivity_at_633_nm": {"ε1": -8.6, "ε2": 15}, "interband_ε2": {"0.5 eV": 59, "0.75 eV": 41, "1 eV": 51, "1.25 eV": 31, "1.5 eV": 22, "2 eV": 14, "3 eV": 7.8, "5 eV": 5.4}, "plasmonic_quality_−ε1/ε2_at_633_nm": 0.57, "colour_CIELAB": {"L*": 81, "a*": 1, "b*": 8, "C*": 9}, "sunlight_absorbed_by_an_opaque_piece_percent": 39, "daylight_through_a_10_nm_film_percent": 35, "width_of_hyperbolic_range_eV": 0.0, "absorption_of_a_small_sphere_in_water_um2_per_um3": {"400 to 700 nm": 22, "700 to 1350 nm": 4.8}, "mean_interband_ε2_from_800_to_2500_nm": 40}, "structure": {"cell": {"a": 7.071, "c": 10.81}, "sites": [["Ba", "4b", 0, 0.5, 0], ["Ni", "2a", 0, 0, 0.1989], ["Bi", "2a", 0, 0, 0.458], ["Bi", "8c", 0.2446, 0.2446, 0.7474]], "relaxed_in": "r²SCAN+rVV10", "starting_structure": "a calculated one from the Alexandria database"}, "ground_state": {"method": "r²SCAN+rVV10", "program": "dft", "energy_above_hull_meV_per_atom": 137, "magnetic_order": "none"}, "notes_on_the_results": {"notes": ["The free electrons' plasma energy is 3.71 eV (4.1 across c and 2.9 along c). The plasmon is given for light polarised across c, where the crystal conducts best. That polarisation's ε₁ first rises through zero at 0.89 eV, but with an ε₂ of 55 that is too damped to count as a plasmon. The lowest zero that is sharp, or has little loss, is the plasmon at 10.09 eV.", "For light polarised across c, the ε₂ of the transitions between bands is already over 1 at 0.3 eV, the lowest energy that is looked at, so no onset is given. A clear window, in which it stays under 1 just above the plasmon, is looked for only where the plasmon lies under 5 eV.", "At 633 nm, by axis, ε is −13 + 16i across c and 0.49 + 14i along c. Depending on the polarisation, it reflects 70% across c and 47% along c, a contrast of 23 points.", "The absorption of a small sphere of it in water has no strong, clear peak between 0.5 and 5 eV, but rises to 87 μm² per μm³ by 5 eV. The sphere's plasmon needs ε₁ near −3.5 and a small ε₂.", "From 2.10 eV to 4.04 eV, ε₁ is negative for one polarisation and positive for another, and that is the widest of several such stretches. But to count as hyperbolic it has to be larger in size than ε₂ in both, and no such range is 0.05 eV wide. Within that stretch it comes nearest at 3.05 eV, where ε is −3.7 + 7.4i across c and 4.3 + 8.6i along c."]}, "run_times": {"this_property": ["r²SCAN+rVV10 single point with independent-particle optics (8 atoms, 6×6×6 k-mesh, 146 bands, k·p interpolation between the k-points): 91 s on 4 vCPUs (AMD EPYC)."]}}